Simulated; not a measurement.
{"formula": "MgHgSe2", "space_group": "Pmn2_1", "property": "Seebeck coefficient against doping and temperature", "of": {"carriers": "electrons"}, "method": {"name": "Boltzmann equation at a constant relaxation time, on r²SCAN's bands with spin–orbit coupling and without rVV10", "program": "The DFT code and BoltzTraP2 26.3.1", "known_error": "In our tests on 18 doped crystals with gaps under 1 eV in r²SCAN, it missed 76 measured coefficients by 24 μV/K in the median, and nine in ten by under 100."}, "notes": ["BoltzTraP2 interpolated the bands from 177 k-points that symmetry leaves distinct, and misses further points near the edges by about 1 meV.", "Each mass is that of one parabolic band with as many electrons and the same conductivity or Seebeck coefficient. Those are of the electrons alone, and count the undoped crystal's own among them.", "The values without an axis are for grains of all orientations side by side.", "While one sign of carrier conducts, the coefficient depends on how the relaxation time changes with energy, and not on its length. The second set of values has scattering in proportion to the density of states, which in doped crystals missed measurements by more, nearly always falling short, and sometimes had the wrong sign.", "The highest power factor is sought among the dopings of 10¹⁷ to 10²¹ per cm³ that give the coefficient the carriers' own sign, and leave the Fermi level within 0.5 eV of the gap.", "Doping only moves the Fermi level in the static crystal's bands, which is crude at 10²¹ per cm³. Phonon drag and polarons are left out, and whether the crystal can be so doped or so heated isn't calculated.", "The remaining notes are on the crystal's structure and ground state.", "Without spin–orbit coupling, a narrow gap in r²SCAN+rVV10 of a compound of Sb, Te, Hg or Tl can be too wide as well as too narrow."], "caution": "Some of these results are doubtful; see the notes after them.", "structure": {"cell": {"a": 4.292, "b": 7.333, "c": 6.979}, "sites": [["Mg", "2a", 0, 0.0803, 0], ["Hg", "2a", 0, 0.4085, 0.4966], ["Se", "2a", 0, 0.0663, 0.3677], ["Se", "2a", 0, 0.4105, 0.8789]], "relaxed_in": "r²SCAN+rVV10", "starting_structure": "a calculated one from the Alexandria database"}, "values": {"net_doping_per_cm3": [1e+18, 1e+19, 1e+20, 1e+21], "seebeck_coefficient_microvolt_per_K": {"300 K": [-234, -84, -24, null], "600 K": [-326, -150, -49, null], "900 K": [-379, -200, -73, null]}, "seebeck_coefficient_with_scattering_by_density_of_states_microvolt_per_K": {"300 K": [-182, -46, -4, null], "600 K": [-266, -95, -9, null], "900 K": [-317, -135, -18, null]}, "seebeck_coefficient_by_axis_microvolt_per_K": {"a": {"300 K": [-233, -83, -25, null], "600 K": [-325, -149, -49, null], "900 K": [-375, -199, -74, null]}, "b": {"300 K": [-235, -84, -25, null], "600 K": [-328, -151, -50, null], "900 K": [-384, -201, -74, null]}, "c": {"300 K": [-234, -83, -24, null], "600 K": [-326, -149, -47, null], "900 K": [-378, -198, -71, null]}}, "conductivity_over_relaxation_time_1e18_per_ohm_m_s": {"300 K": [0.21, 1.8, 12, null], "600 K": [0.18, 1.7, 12, null], "900 K": [0.17, 1.6, 11, null]}, "conductivity_over_relaxation_time_by_axis_1e18_per_ohm_m_s": {"a": {"300 K": [0.26, 2.3, 15, null], "600 K": [0.23, 2.1, 14, null], "900 K": [0.21, 1.9, 14, null]}, "b": {"300 K": [0.19, 1.7, 11, null], "600 K": [0.17, 1.6, 11, null], "900 K": [0.16, 1.4, 11, null]}, "c": {"300 K": [0.17, 1.5, 9.6, null], "600 K": [0.15, 1.4, 9.4, null], "900 K": [0.14, 1.3, 9.0, null]}}, "undoped_seebeck_coefficient_microvolt_per_K": {"600 K": -485, "900 K": -350}, "undoped_seebeck_coefficient_with_scattering_by_density_of_states_microvolt_per_K": {"600 K": -706, "900 K": -472}, "undoped_seebeck_coefficient_by_axis_microvolt_per_K": {"a": {"600 K": -321, "900 K": -256}, "b": {"600 K": -693, "900 K": -487}, "c": {"600 K": -566, "900 K": -370}}, "undoped_conductivity_over_relaxation_time_1e18_per_ohm_m_s": {"600 K": 0.001, "900 K": 0.028}, "undoped_conductivity_over_relaxation_time_by_axis_1e18_per_ohm_m_s": {"a": {"600 K": 0.0014, "900 K": 0.039}, "b": {"600 K": 0.00081, "900 K": 0.023}, "c": {"600 K": 0.00079, "900 K": 0.023}}, "undoped_carriers_of_each_sign_per_cm3": {"600 K": 4500000000000000.0, "900 K": 1.4e+17}, "fermi_level_above_the_conduction_band_bottom_eV": {"300 K": [0.0, 0.12, 0.44, null], "600 K": [-0.06, 0.09, 0.43, null], "900 K": [-0.15, 0.05, 0.41, null]}, "conductivity_mass_in_electron_masses": {"300 K": [0.14, 0.15, 0.24, null], "600 K": [0.15, 0.17, 0.24, null], "900 K": [0.17, 0.18, 0.25, null]}, "seebeck_mass_in_electron_masses": {"300 K": [0.13, 0.14, 0.17, null], "600 K": [0.14, 0.14, 0.18, null], "900 K": [0.14, 0.15, 0.18, null]}, "highest_power_factor_over_relaxation_time_1e10_W_per_m_K2_s": {"300 K": 1.4, "600 K": 3.8, "900 K": 6.9}, "doping_at_that_power_factor_per_cm3": {"300 K": 4e+18, "600 K": 1e+19, "900 K": 3e+19}, "seebeck_coefficient_at_that_power_factor_microvolt_per_K": {"300 K": -134, "600 K": -135, "900 K": -134}, "gap_of_these_bands_eV": 0.84}, "ground_state": {"method": "r²SCAN+rVV10", "program": "dft", "energy_above_hull_meV_per_atom": 35, "magnetic_order": "none"}, "notes_on_the_results": {"notes": ["The bands have a gap of 0.84 eV, against a gap of 0.88 eV without spin–orbit coupling.", "Within 0.3 eV of their bottom, the conduction bands have minima at Γ (one valley).", "The undoped values hang on the gap, and the coefficient above all on the assumption that electrons and holes have the same relaxation time. At 600 K they hold only for a perfect crystal, since a real one's defects can outnumber so few carriers. At 300 K the gap is too wide for the sums to give them.", "A null Seebeck coefficient at one doping is where the Fermi level would lie over 0.5 eV beyond the gap, which wasn't calculated."]}, "run_times": {"this_property": ["r²SCAN single point, 2 runs (8 atoms): 12 s (54 k-points) and 18 s (168 k-points) on 4 vCPUs (AMD EPYC).", "r²SCAN single point with band energies (8 atoms, 108 k-points, bands at 135 k-points): 16 s on 16 vCPUs (AMD EPYC).", "r²SCAN single point with band energies (8 atoms, 108 k-points, bands at 4 k-points): 14 s on 4 vCPUs (AMD EPYC).", "r²SCAN+SOC single point with band energies, 4 runs (8 atoms, 90 k-points): from 25 s (bands at 33 k-points) to 43 s (bands at 40 k-points) on 16 vCPUs (Intel Xeon), summing to 2.4 min.", "BoltzTraP2, band interpolation and Boltzmann transport (8 atoms, 12 bands, 177 irreducible k-points): 8 s on 4 vCPUs (AMD EPYC).", "BoltzTraP2, band interpolation and search for valleys (8 atoms, 12 bands, 177 irreducible k-points): 6 s on 4 vCPUs (AMD EPYC).", "Together these used 47 vCPU-minutes."]}}